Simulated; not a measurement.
{"material": "amorphous SiO₂/largely crystalline HfO₂ with an oxide layer of 50% Po and 50% Zr", "family": "dipole layers between amorphous silica and largely crystalline hafnia", "design": {"dopant": "Zr", "codopant": "Po", "share": 50}, "added_cations_1e14_per_cm2": {"Po": 3.63, "Zr": 3.63}, "method": "Learned potentials made this structure. NEP89 quenched the two films, and PET-MAD relaxed them, and then, with every mass set to 25 u, melted the middle of the stack at 5000 K, held it at 3200 K for 4.5 ps, cooled it to 1400 K in 9 ps and then to 100 K, and relaxed it. r²SCAN at 500 eV (PAW, Γ point, dipole correction) then relaxed it for up to 12 steps, towards 0.12 eV/Å. Atoms tagged 0 stayed where the potentials put them, and those tagged 2 moved as one body. The undoped stacks' and crystalline oxides' values were calculated beforehand in the DFT code, with the same PAW files. A threshold shift is the vacuum step of a blank, which is the same stack with a layer of HfO₂, less this stack's.", "check_against_measurements": "This method missed its check: for six elements, differences between mean shifts were 0.32 V off, where 0.25 was allowed and predicting no change gives 0.44. That supports a large change's direction, and not its size. The other quantities are unchecked. No measured shift was compared for Po. No measured shift was compared for Zr.", "limits": "There is no silicon channel, gate metal or fixed charge, and the layer was put at the interface by hand. The potentials have no explicit long-range electrostatics. PET-MAD's energies favour large dipoles more than r²SCAN's do, so it probably exaggerates differences between layers. The slab's free faces can set its gap. The melt's height is fixed by an assumed volume for each oxide, which the added thickness mostly repeats.", "note": "This is one small glass. Its step scatters from glass to glass by 0.6 to 1.2 V, depending on the layer, so only the mean of many is a prediction. A state's shares are as the DFT code divides it among the atoms, and another division would give other shares.", "zero_of_the_shifts": "The blank only adds HfO₂ to HfO₂, which should shift nothing, yet its vacuum step lies 0.26 ± 0.05 V from that of the stack with no layer, for an unknown cause. So the zero of these shifts is unsure by about that much, and those from the blank were mostly more negative than the measured ones.", "threshold_shift_of_all_cells_V": {"mean": -0.656, "standard_error": 0.065, "cells": 125, "mean_from_the_stack_with_no_layer": -0.385}, "r2SCAN": {"vacuum_step_hafnia_less_silica_eV": -0.522, "slab_gap_eV": 3.455, "highest_filled_state_shares": {"Si": 0.0, "O": 0.95, "Hf": 0.04, "Zr": 0.0, "Po": 0.0}, "lowest_empty_state_shares": {"Si": 0.02, "O": 0.49, "Hf": 0.01, "Zr": 0.02, "Po": 0.45}, "threshold_shift_V": -1.094, "largest_force_left_eV_per_angstrom": 0.195, "dopants": {"Po": {"effective_coordination_number": 3.42, "oxygen_bond_angstrom": 2.044, "share_of_its_oxygens_on_Si": 0.27, "share_of_its_oxygens_on_Hf": 0.53}, "Zr": {"effective_coordination_number": 5.24, "oxygen_bond_angstrom": 2.078, "share_of_its_oxygens_on_Si": 0.19, "share_of_its_oxygens_on_Hf": 0.67}}, "Si_O_Si_bridges": 44, "oxygens_on_one_Si": 8, "O_O_bonds": 0}, "structure_from_the_learned_potentials": {"cell_angstrom": [10.5, 10.5, 29.0], "elements": "Si O Si O O O O O O Si O O O O Si Si O Si O Si O O O O Si O Si Si O O Si O O Si Si Si O O O Si O Si O O O Si Si Si Si O O O O O O O O O O O Si Si O O Si O O Si O O O O Hf O O O O O O O O O O O Hf Hf Hf O Hf O O O O O Hf Hf O O Hf O Hf O O O Hf O O O O Hf Hf O O Hf O O O O Hf Hf O O Hf Hf O O Hf O O Hf O O O Hf Hf O O O Hf O Hf O Hf O O O O Zr O Zr Zr O O O Zr Po O O Po O Po O O O O O O Po", "tags": "111010101100101011100001100001100000100110101101111001101110001000011100111121222112111212221112212122221211222122212111211211122111122112212222111111111111111111111111", "positions_angstrom": [[2.503, 8.837, 11.323], [10.272, 0.745, 9.927], [1.828, 1.802, 14.643], [9.895, 1.526, 5.991], [6.558, 9.037, 12.49], [2.95, 8.216, 5.269], [0.47, 2.221, 15.463], [3.954, 6.67, 8.694], [8.638, 1.649, 11.699], [9.006, 0.336, 10.83], [7.539, 0.433, 5.223], [5.524, 9.154, 5.194], [2.972, 2.898, 14.963], [8.316, 4.594, 7.635], [8.171, 8.654, 12.675], [4.426, 3.384, 8.517], [3.793, 1.425, 11.936], [7.255, 4.409, 8.83], [1.774, 2.143, 10.429], [0.412, 2.685, 6.534], [1.203, 8.597, 7.18], [1.874, 0.763, 8.158], [1.94, 2.366, 6.118], [7.489, 5.678, 9.896], [8.435, 5.718, 11.248], [10.326, 4.081, 5.969], [7.068, 9.426, 5.664], [8.041, 10.284, 8.264], [0.317, 2.795, 8.163], [5.5, 8.284, 9.952], [2.179, 1.323, 11.789], [9.375, 7.399, 7.214], [2.1, 6.208, 6.763], [9.219, 7.242, 5.597], [4.06, 9.236, 5.924], [2.875, 1.327, 6.968], [1.487, 7.565, 11.509], [3.12, 4.274, 8.188], [8.546, 5.795, 5.272], [7.653, 2.891, 11.38], [3.775, 8.539, 12.306], [1.636, 7.568, 5.99], [8.169, 4.314, 12.026], [5.764, 4.244, 8.164], [7.588, 3.128, 9.772], [4.662, 2.78, 11.673], [8.265, 1.59, 6.1], [4.219, 8.243, 8.938], [0.613, 6.85, 10.339], [4.517, 3.128, 10.099], [7.785, 10.353, 9.838], [0.289, 7.352, 5.064], [3.415, 0.221, 5.925], [10.016, 5.859, 10.978], [2.972, 8.879, 9.767], [9.588, 9.929, 7.928], [2.706, 8.731, 17.961], [1.817, 10.233, 11.687], [9.188, 9.524, 11.76], [7.849, 1.303, 7.678], [10.303, 8.498, 7.978], [2.657, 5.803, 8.238], [1.509, 5.964, 9.353], [7.112, 9.356, 7.296], [8.732, 4.411, 6.091], [4.313, 8.902, 7.475], [8.168, 8.371, 5.063], [0.902, 1.625, 9.163], [2.302, 0.263, 14.834], [10.411, 8.045, 9.514], [4.19, 2.051, 7.614], [7.878, 3.098, 5.598], [4.289, 10.054, 18.652], [4.225, 3.225, 20.066], [0.756, 6.004, 20.263], [8.518, 8.986, 14.172], [0.743, 4.281, 23.936], [0.851, 5.005, 16.491], [4.245, 4.282, 23.936], [0.744, 9.53, 23.937], [9.496, 1.872, 21.927], [4.216, 0.75, 20.296], [1.412, 1.957, 13.046], [7.745, 9.529, 23.936], [7.636, 9.953, 18.641], [5.68, 6.63, 15.957], [5.974, 7.376, 19.805], [4.246, 9.53, 23.936], [2.513, 7.373, 19.784], [5.995, 9.847, 22.117], [5.993, 1.874, 21.927], [9.496, 9.847, 22.116], [7.731, 8.498, 20.098], [5.946, 8.794, 18.307], [0.856, 4.744, 18.521], [2.494, 8.38, 23.507], [4.241, 7.09, 23.874], [0.615, 9.276, 16.431], [9.496, 3.13, 23.509], [0.738, 3.288, 20.087], [4.245, 5.715, 22.406], [7.747, 4.281, 23.937], [7.747, 7.088, 23.877], [4.246, 1.84, 23.884], [9.434, 7.282, 19.773], [2.494, 4.599, 22.118], [4.192, 8.516, 20.068], [8.054, 4.0, 16.483], [9.496, 4.594, 22.114], [5.995, 3.13, 23.51], [9.496, 8.379, 23.508], [7.825, 0.749, 20.28], [0.745, 7.088, 23.881], [4.246, 0.468, 22.411], [2.489, 7.126, 21.923], [4.3, 5.971, 20.225], [0.746, 1.839, 23.882], [5.697, 5.66, 14.242], [7.659, 4.766, 18.375], [0.73, 9.919, 18.38], [2.497, 1.877, 21.929], [6.023, 0.803, 18.458], [9.598, 2.056, 19.832], [2.495, 3.132, 23.511], [0.737, 8.47, 19.757], [2.507, 3.478, 18.255], [2.466, 2.123, 19.803], [5.996, 4.598, 22.119], [5.996, 7.123, 21.925], [6.031, 2.228, 19.826], [7.671, 5.977, 20.216], [0.668, 0.689, 20.253], [5.865, 2.102, 15.119], [7.746, 0.465, 22.409], [0.744, 5.717, 22.407], [9.236, 8.617, 18.095], [6.008, 6.113, 18.143], [7.745, 1.838, 23.879], [0.746, 0.467, 22.41], [9.487, 5.819, 18.381], [7.747, 5.714, 22.407], [9.498, 7.123, 21.925], [5.995, 8.38, 23.507], [2.496, 9.851, 22.12], [4.473, 4.939, 16.387], [9.968, 3.131, 18.005], [4.259, 3.925, 12.703], [4.777, 3.771, 14.724], [7.556, 10.168, 16.449], [9.134, 8.264, 15.965], [4.184, 4.657, 18.513], [9.468, 0.684, 18.202], [2.368, 7.27, 15.087], [8.035, 7.064, 12.114], [2.692, 9.086, 15.895], [9.119, 2.254, 16.393], [4.314, 0.011, 16.585], [7.582, 7.103, 16.184], [5.449, 7.452, 11.885], [10.071, 6.891, 14.838], [1.16, 5.721, 14.719], [2.514, 6.021, 18.35], [4.76, 8.308, 15.459], [6.23, 2.433, 11.953], [2.39, 0.661, 18.381], [7.912, 3.277, 19.776], [5.947, 3.584, 18.303], [5.87, 10.498, 15.278]]}, "structure_after_r2SCAN": {"cell_angstrom": [10.5, 10.5, 29.0], "elements": "Si O Si O O O O O O Si O O O O Si Si O Si O Si O O O O Si O Si Si O O Si O O Si Si Si O O O Si O Si O O O Si Si Si Si O O O O O O O O O O O Si Si O O Si O O Si O O O O Hf O O O O O O O O O O O Hf Hf Hf O Hf O O O O O Hf Hf O O Hf O Hf O O O Hf O O O O Hf Hf O O Hf O O O O Hf Hf O O Hf Hf O O Hf O O Hf O O O Hf Hf O O O Hf O Hf O Hf O O O O Zr O Zr Zr O O O Zr Po O O Po O Po O O O O O O Po", "tags": "111010101100101011100001100001100000100110101101111001101110001000011100111121222112111212221112212122221211222122212111211211122111122112212222111111111111111111111111", "positions_angstrom": [[2.519, 8.866, 11.328], [10.314, 0.75, 9.967], [1.557, 2.324, 14.424], [9.895, 1.526, 5.991], [6.445, 8.949, 12.436], [2.95, 8.216, 5.269], [0.161, 2.859, 15.074], [3.954, 6.67, 8.694], [8.651, 1.664, 11.702], [9.014, 0.342, 10.835], [7.539, 0.433, 5.223], [5.524, 9.154, 5.194], [2.692, 3.474, 14.662], [8.316, 4.594, 7.635], [8.06, 8.702, 12.658], [4.426, 3.384, 8.517], [3.768, 1.664, 12.117], [7.255, 4.432, 8.836], [1.882, 2.15, 10.334], [0.412, 2.685, 6.534], [1.203, 8.597, 7.18], [1.874, 0.763, 8.158], [1.94, 2.366, 6.118], [7.494, 5.696, 9.91], [8.439, 5.759, 11.268], [10.326, 4.081, 5.969], [7.068, 9.426, 5.664], [8.041, 10.284, 8.264], [0.317, 2.795, 8.163], [5.494, 8.299, 9.949], [2.196, 1.434, 11.765], [9.375, 7.399, 7.214], [2.1, 6.208, 6.763], [9.219, 7.242, 5.597], [4.06, 9.236, 5.924], [2.875, 1.327, 6.968], [1.431, 7.642, 11.521], [3.12, 4.274, 8.188], [8.546, 5.795, 5.272], [7.677, 2.912, 11.379], [3.734, 8.451, 12.329], [1.636, 7.568, 5.99], [8.168, 4.34, 12.036], [5.764, 4.244, 8.164], [7.598, 3.15, 9.775], [4.72, 2.908, 11.672], [8.265, 1.59, 6.1], [4.246, 8.247, 8.953], [0.612, 6.874, 10.345], [4.548, 3.094, 10.084], [7.793, 10.399, 9.834], [0.289, 7.352, 5.064], [3.415, 0.221, 5.925], [10.021, 5.874, 10.984], [2.956, 8.872, 9.767], [9.588, 9.929, 7.928], [2.481, 9.332, 17.859], [1.942, 10.317, 11.738], [9.142, 9.51, 11.74], [7.849, 1.303, 7.678], [10.303, 8.498, 7.978], [2.657, 5.803, 8.238], [1.519, 5.982, 9.37], [7.112, 9.356, 7.296], [8.732, 4.411, 6.091], [4.313, 8.902, 7.475], [8.168, 8.371, 5.063], [0.915, 1.626, 9.153], [2.052, 0.834, 14.795], [10.393, 8.047, 9.508], [4.19, 2.051, 7.614], [7.878, 3.098, 5.598], [4.073, 10.673, 18.531], [4.016, 3.863, 19.94], [0.533, 6.626, 20.115], [8.255, 9.342, 14.104], [0.513, 4.907, 23.799], [0.641, 5.516, 16.338], [4.015, 4.908, 23.799], [0.514, 10.157, 23.799], [9.266, 2.498, 21.79], [3.999, 1.392, 20.144], [1.254, 2.21, 12.811], [7.514, 10.156, 23.798], [7.414, 10.554, 18.526], [5.45, 7.215, 15.831], [5.73, 8.005, 19.686], [4.016, 10.156, 23.799], [2.288, 7.975, 19.657], [5.765, 10.474, 21.979], [5.763, 2.5, 21.79], [9.266, 10.473, 21.978], [7.504, 9.118, 19.986], [5.718, 9.409, 18.181], [0.647, 5.334, 18.388], [2.264, 9.006, 23.37], [4.011, 7.716, 23.737], [0.384, 9.812, 16.333], [9.266, 3.756, 23.372], [0.524, 3.913, 19.975], [4.015, 6.341, 22.269], [7.517, 4.907, 23.8], [7.517, 7.715, 23.74], [4.016, 2.466, 23.746], [9.208, 7.864, 19.644], [2.264, 5.225, 21.981], [3.958, 9.149, 19.948], [7.9, 4.54, 16.39], [9.266, 5.22, 21.977], [5.765, 3.756, 23.373], [9.266, 9.005, 23.37], [7.59, 1.391, 20.14], [0.515, 7.714, 23.743], [4.016, 1.094, 22.274], [2.259, 7.752, 21.786], [4.061, 6.599, 20.09], [0.516, 2.466, 23.745], [5.408, 6.388, 13.971], [7.394, 5.427, 18.187], [0.505, 10.533, 18.286], [2.267, 2.504, 21.791], [5.81, 1.425, 18.304], [9.389, 2.669, 19.695], [2.265, 3.758, 23.374], [0.503, 9.077, 19.626], [2.312, 4.078, 18.12], [2.256, 2.742, 19.673], [5.766, 5.224, 21.981], [5.766, 7.749, 21.787], [5.833, 2.845, 19.68], [7.418, 6.592, 20.033], [0.443, 1.299, 20.099], [5.602, 2.626, 15.041], [7.516, 1.091, 22.272], [0.514, 6.343, 22.27], [8.982, 9.164, 17.975], [5.691, 6.745, 17.99], [7.515, 2.465, 23.741], [0.516, 1.093, 22.273], [9.276, 6.386, 18.241], [7.517, 6.34, 22.27], [9.268, 7.749, 21.788], [5.765, 9.006, 23.369], [2.266, 10.477, 21.982], [4.3, 5.496, 16.174], [9.955, 3.601, 17.825], [4.443, 4.243, 12.515], [4.536, 4.215, 14.602], [7.338, 10.687, 16.317], [8.936, 8.733, 15.89], [3.966, 5.268, 18.4], [9.214, 1.253, 18.067], [2.238, 7.804, 15.063], [8.066, 7.071, 12.185], [2.45, 9.657, 15.825], [8.973, 2.83, 16.267], [4.094, 0.596, 16.452], [7.374, 7.51, 16.102], [5.363, 7.343, 11.928], [9.938, 7.439, 14.707], [1.03, 6.292, 14.628], [2.292, 6.629, 18.202], [4.622, 8.929, 15.375], [6.253, 2.454, 11.963], [2.162, 1.266, 18.243], [7.74, 3.898, 19.516], [5.719, 4.206, 18.159], [5.657, 10.983, 15.18]]}, "run_times": ["melt and quench of 2 cells with the learned potential PET-MAD, 64 runs (168 atoms): 2,238 to 5,325 s each on 4 vCPUs (AMD EPYC, Intel Xeon).", "r²SCAN relaxation, 127 runs (168 atoms): 553 to 5,381 s each on 16 vCPUs (AMD EPYC, Intel Xeon).", "HSE06 single point, 4 runs (168 atoms): 785 to 1,457 s each on 16 vCPUs (AMD EPYC, Intel Xeon)."]}